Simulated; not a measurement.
{"material": "amorphous Al₂Hf₂O₇ on Si", "family": "amorphous insulators on silicon, germanium and other cubic channels", "design": {"channel": "Si", "host": "Al", "guest": "Hf", "share": 0.5, "nitrogen": 0}, "what": "one periodic stack of amorphous Al₂Hf₂O₇ and Si(001), with two interfaces", "formula": "Al22Hf22O93Si88", "method": "A stack is periodic, with two abrupt interfaces on Si(001), and has no native oxide, interlayer, hydrogen or fixed charge. The insulator has just enough extra anions to take the electrons of the faces' cut bonds. The insulator was melted and quenched between the faces by the learned potential PET-MAD, with every mass set to 25 u, under restraints that keep the channel whole, its back bonds free of anions, the anions apart and the film unpolarised. Then r²SCAN relaxed it for up to about eight steps at one k-point, with the channel's inner planes held, and lined up the two sides by the potentials at their atoms. The insulator's edges are medians over 6 cells of the glass alone, which PET-MAD quenched and r²SCAN relaxed. They are from PBE0 with 1/ε∞ of exact exchange, in one snapshot of PET-MAD's zero-point and 300 K vibrations. The channel's edges are HSE06's at r²SCAN's lattice, with the valence edge raised as spin–orbit coupling raises r²SCAN's. The code is our DFT code, but for the channel's lattice and spin–orbit shift and the glass's ε∞, which are VASP's.", "check_against_measurements": {"summary": "This method failed its check, against internal photoemission from one group on 12 channels and photoemission from seven groups on silicon. Between channels, a change in the insulator's conduction edge over the channel's valence edge was 0.68 eV off (root mean square), where 0.5 was allowed and predicting no change gives 0.70. A change of insulator was 0.69 eV off for electrons, against 0.64, and 0.87 for holes, against 0.92. Without silica, both were about twice as far off as predicting no change. Against internal photoemission, the conduction edges of insulators other than silica lay 0.5 eV too low on silicon, on average, and 0.5 eV too high on germanium. Barriers for holes were 0.7 eV too high on average, and Al₂O₃'s and HfO₂'s on silicon 0.9 to 2.3 eV too high. Nine of the alloy channels weren't compared, SiGe among them. The channel's gap, which the barrier for electrons subtracts, is unchecked, as are the density, the permittivity and the bonds.", "properties": {}}, "caveats": ["The potential feels no long-range field, and it sets where the ions near the interface end up, and so the interface's dipole. Melting eight pairs again in r²SCAN moved their mean barriers by up to 0.7 eV, and the standard errors leave that out.", "A stack has a gap if r²SCAN gives it over 0.3 eV at its one k-point. The others are averaged in, and the mean is unsound if they are the majority.", "By our own rule, a cell is partly crystallised if its cations' strongest Bragg peak is over half a perfect crystal's. Glassy ones have 0.15 to 0.4 of it, and some lie between.", "The hybrid's gaps of these glasses can miss those of real films by about 2 eV either way. Silica's is 9.9 eV against a measured 8.9 (Afanas'ev and Stesmans, 2000)."], "against_photoemission": "In this design's mean, the insulator's conduction edge over the channel's valence edge is 0.53 eV below one group's measured value, and the barrier for holes is 1.50 eV above one group's measured value.", "this_stack": {"electron_barrier_ev": 1.402, "hole_barrier_ev": null, "r2scan_gap_at_one_k_point_ev": 0.798}, "mean_of_all_stacks": {"electron_barrier_ev": 1.531, "hole_barrier_ev": null, "percent_with_a_gap": 100.0}, "partly_crystallised": false, "strongest_bragg_peak_of_the_cations": 0.28, "mean_atom_of_the_channel_faces": {"bonds_to_insulator_anions": 1.938, "bonds_to_insulator_cations": 0.0, "bonds_along_the_face": 0.125, "share_with_under_four_bonds": 0.0}, "largest_force_left_ev_angstrom": 0.072, "quench_ps": 13.8, "structure_from_learned_potential": {"lattice_angstrom": [[10.88, 0.0, 0.0], [0.0, 10.88, 0.0], [0.0, 0.0, 29.733]], "sites_fractional": [["Si", 0.9574, 0.9494, 0.4515], ["Si", 0.2516, 0.264, 0.4534], ["Si", 0.9789, 0.5066, 0.4669], ["Si", 0.21, 0.708, 0.4597], ["Si", 0.506, 0.9855, 0.4602], ["Si", 0.7854, 0.2685, 0.4671], ["Si", 0.46, 0.4689, 0.4644], ["Si", 0.7915, 0.7897, 0.4544], ["Si", 0.1112, 0.3817, 0.4116], ["Si", 0.3731, 0.1148, 0.4142], ["Si", 0.1214, 0.862, 0.4115], ["Si", 0.3659, 0.6147, 0.4139], ["Si", 0.6229, 0.3687, 0.421], ["Si", 0.8692, 0.1199, 0.4141], ["Si", 0.6253, 0.8678, 0.41], ["Si", 0.8704, 0.6215, 0.4121], ["Si", 0.9968, 0.246, 0.3672], ["Si", 0.2465, 0.9952, 0.3673], ["Si", 0.9957, 0.7429, 0.365], ["Si", 0.2444, 0.4953, 0.3656], ["Si", 0.5004, 0.2464, 0.3696], ["Si", 0.7456, 0.9998, 0.3657], ["Si", 0.495, 0.7416, 0.3675], ["Si", 0.7411, 0.4949, 0.3689], ["Si", 0.125, 0.125, 0.3202], ["Si", 0.375, 0.375, 0.3202], ["Si", 0.125, 0.625, 0.3202], ["Si", 0.375, 0.875, 0.3202], ["Si", 0.625, 0.125, 0.3202], ["Si", 0.875, 0.375, 0.3202], ["Si", 0.625, 0.625, 0.3202], ["Si", 0.875, 0.875, 0.3202], ["Si", 0.0, 0.0, 0.2744], ["Si", 0.25, 0.25, 0.2744], ["Si", 0.0, 0.5, 0.2744], ["Si", 0.25, 0.75, 0.2744], ["Si", 0.5, 0.0, 0.2744], ["Si", 0.75, 0.25, 0.2744], ["Si", 0.5, 0.5, 0.2744], ["Si", 0.75, 0.75, 0.2744], ["Si", 0.125, 0.375, 0.2287], ["Si", 0.375, 0.125, 0.2287], ["Si", 0.125, 0.875, 0.2287], ["Si", 0.375, 0.625, 0.2287], ["Si", 0.625, 0.375, 0.2287], ["Si", 0.875, 0.125, 0.2287], ["Si", 0.625, 0.875, 0.2287], ["Si", 0.875, 0.625, 0.2287], ["Si", 0.0, 0.25, 0.183], ["Si", 0.25, 0.0, 0.183], ["Si", 0.0, 0.75, 0.183], ["Si", 0.25, 0.5, 0.183], ["Si", 0.5, 0.25, 0.183], ["Si", 0.75, 0.0, 0.183], ["Si", 0.5, 0.75, 0.183], ["Si", 0.75, 0.5, 0.183], ["Si", 0.125, 0.125, 0.1372], ["Si", 0.375, 0.375, 0.1372], ["Si", 0.125, 0.625, 0.1372], ["Si", 0.375, 0.875, 0.1372], ["Si", 0.625, 0.125, 0.1372], ["Si", 0.875, 0.375, 0.1372], ["Si", 0.625, 0.625, 0.1372], ["Si", 0.875, 0.875, 0.1372], ["Si", 0.0026, 0.998, 0.0886], ["Si", 0.2521, 0.2529, 0.0913], ["Si", 0.0027, 0.496, 0.0911], ["Si", 0.2543, 0.7494, 0.0914], ["Si", 0.5038, 0.9952, 0.0904], ["Si", 0.7576, 0.2468, 0.0904], ["Si", 0.5032, 0.494, 0.0917], ["Si", 0.751, 0.7532, 0.0894], ["Si", 0.1287, 0.3748, 0.043], ["Si", 0.3848, 0.1312, 0.0481], ["Si", 0.1412, 0.8783, 0.0435], ["Si", 0.3784, 0.6195, 0.047], ["Si", 0.6349, 0.3747, 0.046], ["Si", 0.88, 0.1258, 0.0405], ["Si", 0.627, 0.8765, 0.0396], ["Si", 0.8828, 0.625, 0.0464], ["Si", 0.0313, 0.2314, 0.9952], ["Si", 0.2499, 0.0329, 0.9993], ["Si", 0.0328, 0.728, 0.0033], ["Si", 0.2363, 0.5196, 0.9984], ["Si", 0.5282, 0.2325, 0.0014], ["Si", 0.734, 0.0246, 0.993], ["Si", 0.5187, 0.719, 0.9992], ["Si", 0.7377, 0.5219, 0.0012], ["Hf", 0.9682, 0.2454, 0.632], ["O", 0.3197, 0.2576, 0.8799], ["Al", 0.3819, 0.3618, 0.9176], ["O", 0.4878, 0.5232, 0.5138], ["Hf", 0.9565, 0.1587, 0.7404], ["O", 0.0218, 0.5646, 0.6044], ["O", 0.2219, 0.9648, 0.6475], ["O", 0.2075, 0.479, 0.5417], ["O", 0.5856, 0.1378, 0.5802], ["Hf", 0.7429, 0.9644, 0.7795], ["O", 0.0357, 0.7714, 0.8297], ["O", 0.1353, 0.2075, 0.7599], ["O", 0.188, 0.6189, 0.8652], ["O", 0.8015, 0.0623, 0.7218], ["O", 0.7585, 0.2242, 0.5222], ["O", 0.9364, 0.6771, 0.6976], ["O", 0.6886, 0.1173, 0.8151], ["O", 0.0269, 0.866, 0.5905], ["O", 0.6677, 0.8451, 0.62], ["O", 0.555, 0.7343, 0.556], ["O", 0.2642, 0.7517, 0.5068], ["Al", 0.9744, 0.2804, 0.8895], ["Hf", 0.2349, 0.0896, 0.7148], ["Al", 0.5794, 0.5253, 0.6748], ["O", 0.4181, 0.7844, 0.663], ["Al", 0.7237, 0.7984, 0.562], ["O", 0.4363, 0.9849, 0.8499], ["Hf", 0.9683, 0.7253, 0.6292], ["O", 0.2407, 0.8151, 0.9063], ["O", 0.2929, 0.4822, 0.9478], ["O", 0.0078, 0.286, 0.9453], ["O", 0.6277, 0.1293, 0.9844], ["O", 0.9151, 0.057, 0.7975], ["O", 0.2828, 0.5717, 0.76], ["O", 0.0777, 0.3337, 0.8452], ["O", 0.6898, 0.5815, 0.8636], ["O", 0.7873, 0.9838, 0.9448], ["O", 0.1176, 0.3131, 0.6047], ["O", 0.2181, 0.4696, 0.6701], ["O", 0.7892, 0.8997, 0.8496], ["O", 0.0548, 0.464, 0.7507], ["O", 0.8808, 0.8204, 0.7674], ["O", 0.9769, 0.7815, 0.9571], ["O", 0.9992, 0.0894, 0.5947], ["O", 0.3289, 0.1535, 0.5741], ["Hf", 0.0607, 0.9608, 0.8173], ["Al", 0.5678, 0.566, 0.5613], ["O", 0.1799, 0.2206, 0.4983], ["O", 0.1272, 0.7431, 0.7487], ["Al", 0.8053, 0.5192, 0.8987], ["O", 0.8566, 0.3868, 0.8681], ["O", 0.5489, 0.5958, 0.6217], ["Al", 0.3915, 0.9573, 0.7906], ["O", 0.9522, 0.8981, 0.67], ["Hf", 0.7314, 0.9928, 0.6611], ["Hf", 0.4316, 0.0757, 0.6156], ["Hf", 0.236, 0.3018, 0.5552], ["O", 0.9985, 0.9865, 0.502], ["Al", 0.8548, 0.9978, 0.8927], ["O", 0.9163, 0.6323, 0.8843], ["O", 0.1375, 0.6282, 0.9816], ["Hf", 0.2405, 0.2462, 0.8196], ["O", 0.4256, 0.7894, 0.7726], ["Al", 0.0623, 0.9895, 0.6371], ["O", 0.6721, 0.7578, 0.7931], ["O", 0.8678, 0.159, 0.878], ["O", 0.9391, 0.537, 0.5179], ["O", 0.1565, 0.7116, 0.6543], ["Al", 0.728, 0.3379, 0.7005], ["Al", 0.9505, 0.9769, 0.5556], ["Hf", 0.5368, 0.1965, 0.7863], ["Hf", 0.2135, 0.5461, 0.6005], ["O", 0.1664, 0.0888, 0.8499], ["O", 0.8854, 0.2911, 0.6952], ["Al", 0.2794, 0.8134, 0.6337], ["O", 0.1009, 0.6084, 0.4639], ["O", 0.7561, 0.7606, 0.5059], ["Hf", 0.2345, 0.7099, 0.8062], ["Al", 0.5248, 0.7008, 0.8053], ["O", 0.133, 0.1227, 0.988], ["Al", 0.6811, 0.0814, 0.5348], ["O", 0.0616, 0.1266, 0.6781], ["O", 0.6349, 0.3635, 0.6495], ["O", 0.0078, 0.9353, 0.8868], ["O", 0.553, 0.9946, 0.7671], ["O", 0.6123, 0.0681, 0.4835], ["O", 0.4683, 0.2961, 0.9584], ["Al", 0.574, 0.4738, 0.8461], ["Hf", 0.9587, 0.4345, 0.8032], ["O", 0.7833, 0.9628, 0.5558], ["Hf", 0.5101, 0.8561, 0.7144], ["O", 0.3453, 0.9525, 0.7268], ["O", 0.6329, 0.6248, 0.9895], ["Al", 0.4136, 0.4741, 0.7581], ["O", 0.3403, 0.2004, 0.6725], ["O", 0.8933, 0.3694, 0.466], ["O", 0.2428, 0.8942, 0.814], ["O", 0.4151, 0.9025, 0.5912], ["O", 0.4546, 0.4834, 0.8867], ["O", 0.6984, 0.4723, 0.5614], ["Hf", 0.2944, 0.9885, 0.8874], ["Al", 0.7711, 0.2441, 0.8373], ["Hf", 0.7002, 0.3007, 0.5916], ["O", 0.3626, 0.355, 0.4742], ["O", 0.0773, 0.9784, 0.7444], ["O", 0.5807, 0.6695, 0.7096], ["O", 0.3167, 0.7033, 0.5888], ["O", 0.8225, 0.6816, 0.5888], ["O", 0.8656, 0.289, 0.7868], ["Al", 0.0021, 0.8358, 0.7256], ["O", 0.6224, 0.2656, 0.7367], ["Al", 0.8721, 0.5243, 0.5694], ["O", 0.3885, 0.3412, 0.7899], ["Hf", 0.0644, 0.7546, 0.8994], ["O", 0.7044, 0.859, 0.713], ["Al", 0.521, 0.7624, 0.6162], ["Hf", 0.8352, 0.7247, 0.8315], ["Hf", 0.3482, 0.6422, 0.9052], ["O", 0.4435, 0.9059, 0.4986], ["O", 0.322, 0.0167, 0.952], ["O", 0.8466, 0.5799, 0.7876], ["O", 0.6236, 0.3239, 0.8353], ["Hf", 0.7614, 0.6728, 0.7321], ["O", 0.7864, 0.1553, 0.6293], ["O", 0.5292, 0.5418, 0.7932], ["O", 0.4479, 0.7289, 0.9511], ["Hf", 0.1365, 0.5851, 0.7125], ["O", 0.7886, 0.4749, 0.9532], ["O", 0.4485, 0.4465, 0.7004], ["O", 0.8704, 0.3729, 0.5984], ["Al", 0.3443, 0.3646, 0.6623], ["O", 0.5539, 0.0157, 0.67], ["O", 0.3507, 0.121, 0.7816], ["O", 0.7263, 0.501, 0.7066], ["O", 0.4101, 0.7005, 0.847], ["Al", 0.3884, 0.8031, 0.5391], ["O", 0.3546, 0.4033, 0.6049]]}, "structure_after_r2scan": {"lattice_angstrom": [[10.88, 0.0, 0.0], [0.0, 10.88, 0.0], [0.0, 0.0, 29.733]], "sites_fractional": [["Si", 0.956, 0.9513, 0.4525], ["Si", 0.2573, 0.2626, 0.4558], ["Si", 0.9583, 0.5292, 0.4706], ["Si", 0.204, 0.6939, 0.4586], ["Si", 0.5002, 0.9889, 0.4604], ["Si", 0.7971, 0.2818, 0.4664], ["Si", 0.464, 0.469, 0.4651], ["Si", 0.7854, 0.8028, 0.455], ["Si", 0.1383, 0.3592, 0.4022], ["Si", 0.3724, 0.1169, 0.4138], ["Si", 0.1179, 0.8576, 0.4137], ["Si", 0.3695, 0.6141, 0.4154], ["Si", 0.6276, 0.3728, 0.4224], ["Si", 0.8711, 0.1227, 0.4158], ["Si", 0.6214, 0.8745, 0.4102], ["Si", 0.8605, 0.6334, 0.4118], ["Si", 0.9922, 0.2427, 0.3661], ["Si", 0.2445, 0.9924, 0.3684], ["Si", 0.9955, 0.7441, 0.365], ["Si", 0.2523, 0.5024, 0.3641], ["Si", 0.5025, 0.2486, 0.37], ["Si", 0.7468, 0.003, 0.3661], ["Si", 0.4955, 0.7434, 0.3677], ["Si", 0.7414, 0.4968, 0.369], ["Si", 0.125, 0.125, 0.3202], ["Si", 0.375, 0.375, 0.3202], ["Si", 0.125, 0.625, 0.3202], ["Si", 0.375, 0.875, 0.3202], ["Si", 0.625, 0.125, 0.3202], ["Si", 0.875, 0.375, 0.3202], ["Si", 0.625, 0.625, 0.3202], ["Si", 0.875, 0.875, 0.3202], ["Si", 0.0, 0.0, 0.2744], ["Si", 0.25, 0.25, 0.2744], ["Si", 0.0, 0.5, 0.2744], ["Si", 0.25, 0.75, 0.2744], ["Si", 0.5, 0.0, 0.2744], ["Si", 0.75, 0.25, 0.2744], ["Si", 0.5, 0.5, 0.2744], ["Si", 0.75, 0.75, 0.2744], ["Si", 0.125, 0.375, 0.2287], ["Si", 0.375, 0.125, 0.2287], ["Si", 0.125, 0.875, 0.2287], ["Si", 0.375, 0.625, 0.2287], ["Si", 0.625, 0.375, 0.2287], ["Si", 0.875, 0.125, 0.2287], ["Si", 0.625, 0.875, 0.2287], ["Si", 0.875, 0.625, 0.2287], ["Si", 0.0, 0.25, 0.183], ["Si", 0.25, 0.0, 0.183], ["Si", 0.0, 0.75, 0.183], ["Si", 0.25, 0.5, 0.183], ["Si", 0.5, 0.25, 0.183], ["Si", 0.75, 0.0, 0.183], ["Si", 0.5, 0.75, 0.183], ["Si", 0.75, 0.5, 0.183], ["Si", 0.125, 0.125, 0.1372], ["Si", 0.375, 0.375, 0.1372], ["Si", 0.125, 0.625, 0.1372], ["Si", 0.375, 0.875, 0.1372], ["Si", 0.625, 0.125, 0.1372], ["Si", 0.875, 0.375, 0.1372], ["Si", 0.625, 0.625, 0.1372], ["Si", 0.875, 0.875, 0.1372], ["Si", 0.0007, 0.0007, 0.0889], ["Si", 0.2498, 0.2551, 0.0916], ["Si", 0.0, 0.4989, 0.0912], ["Si", 0.2517, 0.752, 0.0915], ["Si", 0.5014, 0.9979, 0.0905], ["Si", 0.755, 0.2495, 0.0906], ["Si", 0.5009, 0.4968, 0.0918], ["Si", 0.7481, 0.7559, 0.0897], ["Si", 0.1266, 0.3785, 0.0432], ["Si", 0.3823, 0.1352, 0.0482], ["Si", 0.1388, 0.8827, 0.0435], ["Si", 0.3754, 0.6227, 0.0471], ["Si", 0.6327, 0.3788, 0.046], ["Si", 0.8773, 0.1288, 0.0409], ["Si", 0.6239, 0.88, 0.0396], ["Si", 0.8794, 0.6291, 0.0467], ["Si", 0.0282, 0.2352, 0.9964], ["Si", 0.2465, 0.0386, 0.9999], ["Si", 0.0282, 0.7342, 0.0041], ["Si", 0.2314, 0.5264, 0.9991], ["Si", 0.5243, 0.2385, 0.0018], ["Si", 0.7289, 0.0308, 0.9941], ["Si", 0.514, 0.7238, 0.9998], ["Si", 0.7333, 0.5286, 0.0017], ["Hf", 0.9656, 0.2613, 0.6326], ["O", 0.3174, 0.2709, 0.88], ["Al", 0.3789, 0.3738, 0.9187], ["O", 0.4891, 0.5259, 0.5145], ["Hf", 0.9494, 0.1765, 0.741], ["O", 0.0123, 0.58, 0.6058], ["O", 0.2187, 0.9824, 0.6461], ["O", 0.1991, 0.4961, 0.5429], ["O", 0.5866, 0.1511, 0.5813], ["Hf", 0.7357, 0.9821, 0.7798], ["O", 0.0288, 0.789, 0.8299], ["O", 0.1273, 0.2251, 0.7611], ["O", 0.1801, 0.6332, 0.8653], ["O", 0.7941, 0.0796, 0.7219], ["O", 0.7606, 0.2373, 0.5205], ["O", 0.9297, 0.6939, 0.6986], ["O", 0.6817, 0.1346, 0.8151], ["O", 0.0246, 0.8815, 0.5921], ["O", 0.6543, 0.8659, 0.6186], ["O", 0.5457, 0.7458, 0.5552], ["O", 0.2527, 0.7413, 0.5064], ["Al", 0.9659, 0.294, 0.8914], ["Hf", 0.229, 0.109, 0.7167], ["Al", 0.571, 0.543, 0.6754], ["O", 0.4114, 0.8061, 0.662], ["Al", 0.7171, 0.8151, 0.5624], ["O", 0.4309, 0.0009, 0.8496], ["Hf", 0.9628, 0.7426, 0.6307], ["O", 0.2338, 0.8292, 0.9053], ["O", 0.2872, 0.4911, 0.9478], ["O", 0.0011, 0.2936, 0.947], ["O", 0.6225, 0.1347, 0.9843], ["O", 0.9083, 0.0743, 0.7978], ["O", 0.2773, 0.5903, 0.7607], ["O", 0.0696, 0.349, 0.8471], ["O", 0.6821, 0.5972, 0.8646], ["O", 0.7819, 0.9913, 0.9455], ["O", 0.1156, 0.3271, 0.6045], ["O", 0.2074, 0.4818, 0.6721], ["O", 0.7835, 0.9163, 0.8498], ["O", 0.0497, 0.4827, 0.7546], ["O", 0.8723, 0.8372, 0.7674], ["O", 0.9706, 0.788, 0.9579], ["O", 0.9958, 0.1055, 0.5951], ["O", 0.3402, 0.1817, 0.5742], ["Hf", 0.0537, 0.9786, 0.8187], ["Al", 0.5611, 0.5793, 0.5622], ["O", 0.1769, 0.2288, 0.4997], ["O", 0.1213, 0.7601, 0.7493], ["Al", 0.7981, 0.5348, 0.8996], ["O", 0.8479, 0.4005, 0.8693], ["O", 0.5413, 0.6132, 0.6224], ["Al", 0.3844, 0.9748, 0.7907], ["O", 0.9498, 0.9147, 0.6712], ["Hf", 0.7229, 0.011, 0.661], ["Hf", 0.4243, 0.0857, 0.6156], ["Hf", 0.2339, 0.3199, 0.5545], ["O", 0.9983, 0.9897, 0.503], ["Al", 0.8479, 0.0121, 0.8938], ["O", 0.9108, 0.6446, 0.8829], ["O", 0.1335, 0.6357, 0.9817], ["Hf", 0.2327, 0.2644, 0.8213], ["O", 0.4193, 0.8078, 0.7736], ["Al", 0.0582, 0.0065, 0.6379], ["O", 0.6644, 0.7754, 0.7936], ["O", 0.86, 0.1729, 0.8785], ["O", 0.9184, 0.5649, 0.5201], ["O", 0.1515, 0.7257, 0.6547], ["Al", 0.7227, 0.3558, 0.701], ["Al", 0.9486, 0.9906, 0.5564], ["Hf", 0.53, 0.2142, 0.7866], ["Hf", 0.205, 0.5603, 0.6021], ["O", 0.1602, 0.1053, 0.8509], ["O", 0.8806, 0.3097, 0.6958], ["Al", 0.2711, 0.8293, 0.633], ["O", 0.1027, 0.5768, 0.4616], ["O", 0.7489, 0.7758, 0.5067], ["Hf", 0.2282, 0.7272, 0.8073], ["Al", 0.5174, 0.7181, 0.8062], ["O", 0.1294, 0.1268, 0.9867], ["Al", 0.6807, 0.0965, 0.5352], ["O", 0.0566, 0.1426, 0.679], ["O", 0.6288, 0.3782, 0.6502], ["O", 0.0009, 0.9501, 0.888], ["O", 0.5463, 0.0128, 0.7667], ["O", 0.6023, 0.0681, 0.4873], ["O", 0.4643, 0.3038, 0.9588], ["Al", 0.5669, 0.4899, 0.8465], ["Hf", 0.9492, 0.4529, 0.8061], ["O", 0.7823, 0.9781, 0.5571], ["Hf", 0.502, 0.8726, 0.7145], ["O", 0.3381, 0.9697, 0.727], ["O", 0.6261, 0.6281, 0.9884], ["Al", 0.4073, 0.4917, 0.7588], ["O", 0.3315, 0.2176, 0.6737], ["O", 0.9152, 0.3798, 0.4667], ["O", 0.2357, 0.9116, 0.8143], ["O", 0.4047, 0.9175, 0.5881], ["O", 0.4483, 0.496, 0.8871], ["O", 0.6939, 0.4886, 0.5647], ["Hf", 0.2905, 0.0033, 0.8878], ["Al", 0.7646, 0.2599, 0.8379], ["Hf", 0.6953, 0.3145, 0.593], ["O", 0.3632, 0.3573, 0.4771], ["O", 0.0709, 0.9948, 0.7456], ["O", 0.5709, 0.6862, 0.7106], ["O", 0.309, 0.7177, 0.5891], ["O", 0.8143, 0.7007, 0.5919], ["O", 0.8592, 0.307, 0.7877], ["Al", 0.9957, 0.8525, 0.7269], ["O", 0.6172, 0.2845, 0.7376], ["Al", 0.8622, 0.5417, 0.5731], ["O", 0.3807, 0.3589, 0.7904], ["Hf", 0.0575, 0.7693, 0.9003], ["O", 0.6969, 0.8753, 0.712], ["Al", 0.5105, 0.7791, 0.6145], ["Hf", 0.8285, 0.7416, 0.8317], ["Hf", 0.3409, 0.6532, 0.9062], ["O", 0.424, 0.906, 0.4945], ["O", 0.32, 0.0246, 0.9524], ["O", 0.8373, 0.597, 0.7876], ["O", 0.6171, 0.3401, 0.8355], ["Hf", 0.7529, 0.6903, 0.7325], ["O", 0.7846, 0.1723, 0.6307], ["O", 0.523, 0.559, 0.7938], ["O", 0.4407, 0.7386, 0.9518], ["Hf", 0.1295, 0.6003, 0.7145], ["O", 0.7867, 0.4853, 0.9534], ["O", 0.4403, 0.4641, 0.7009], ["O", 0.8669, 0.3867, 0.5988], ["Al", 0.3362, 0.3807, 0.6631], ["O", 0.5471, 0.0364, 0.6703], ["O", 0.3424, 0.1383, 0.7821], ["O", 0.7192, 0.5192, 0.7059], ["O", 0.4029, 0.7141, 0.8478], ["Al", 0.3744, 0.808, 0.5371], ["O", 0.3475, 0.4248, 0.6063]]}, "definitions": "The barrier for holes is the channel's valence edge less the insulator's, and that for electrons is the insulator's conduction edge less the channel's. By our own rule, the glass's valence edge passes over one filled level for every 20 anions, which in oxides usually puts it 0.2 to 0.7 eV under the highest, and with nitrogen can put it further. Its conduction edge passes over up to as many empty levels that are spread over fewer than ten atoms.", "notes_on_the_results": {"why_null": "The main method's barriers for holes are left null, as their mean misses the measurements on this pair by over 1 eV. So are any other method's that miss by as much, and any estimate that is made from them."}, "run_times": ["r²SCAN and HSE06 on the channel's crystal in our DFT code (8 atoms): 26 s on 16 vCPUs (Intel Xeon).", "melt, quench and vibrations of the glass with PET-MAD, 6 runs (110 atoms): 1,183 to 3,055 s each on 4 vCPUs (AMD EPYC, Intel Xeon).", "r²SCAN relaxation of the glass in our DFT code, 6 runs (110 atoms): 103 to 421 s each on 16 vCPUs (AMD EPYC, Intel Xeon).", "levels of the glass in our DFT code, once with HSE06 and twice with dielectric-dependent PBE0, 6 runs (110 atoms): 289 to 497 s each on 16 vCPUs (AMD EPYC).", "melt and quench of the insulator on the channel with PET-MAD, 10 runs (225 atoms): 495 to 1,260 s each on 16 vCPUs (AMD EPYC, Intel Xeon).", "r²SCAN relaxation of the stack in our DFT code, 10 runs (225 atoms): 121 to 373 s each on 16 vCPUs (AMD EPYC, Intel Xeon)."]}